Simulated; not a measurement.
{"formula": "YScAu6", "space_group": "C2/m", "property": "relaxed structure and formation energy", "method": {"name": "r²SCAN", "program": "dft", "known_error": "On alloys and other crystals with few anions or none in our tests, it missed measured formation enthalpies by 0.05 eV per atom and volumes by 1.5% on average. Its competing phases and elements may have used any of our builds. Put on one zero, their energies agreed within 0.13 meV per atom in nine of ten, but about one magnetic run in fifty ended in another state."}, "notes": ["A learned potential took the relaxation's first steps, and DFT finished it. No distortion of lower symmetry was looked for, except any that an order of spins or orbitals brings, so the crystal may be unstable against one.", "The values with spin–orbit coupling rest on a further run, with no atom moved. All the others leave it out.", "The hull is built from a list of measured and predicted phases of these elements, in the same method. Most of those were relaxed by a learned potential and then loosely by DFT, which in a few left the potential's cell as it was.", "In our tests the cohesive energies of 22 transition metals missed by 0.4 eV per atom on average, and a compound carries its elements' errors in proportion.", "The states at the Fermi level are averaged over about 0.1 eV.", "A label such as Au1 counts that element's sites, in the structure's order.", "The formation energy is relative to hcp Y (ferromagnetic in r²SCAN, unlike the real metal; the moments lower that metal by about 40 meV per Y atom), hcp Sc (ferromagnetic in r²SCAN, unlike the real metal; the moments lower that metal by about 40 meV per Sc atom) and fcc Au."], "structure": {"cell": {"a": 9.077, "b": 4.359, "c": 8.706, "beta": 118.35}, "sites": [["Y", "2a", 0, 0, 0], ["Sc", "2c", 0, 0, 0.5], ["Au", "4i", 0.2467, 0, 0.8607], ["Au", "4i", 0.2524, 0, 0.3844], ["Au", "4i", 0.4935, 0, 0.2522]], "relaxed_in": "r²SCAN", "before_relaxation": {"source": "a calculated one from the Alexandria database", "space_group": "C2/m", "cell": {"a": 9.11, "b": 4.426, "c": 8.802, "beta": 118.52}, "sites": [["Y", "2a", 0, 0, 0], ["Sc", "2c", 0, 0, 0.5], ["Au", "4i", 0.247, 0, 0.8622], ["Au", "4i", 0.253, 0, 0.3846], ["Au", "4i", 0.4937, 0, 0.2512]]}}, "values": {"formation_energy_eV_per_atom": -0.667, "energy_above_hull_meV_per_atom": 58, "cohesive_energy_eV_per_atom": 4.25, "band_gap_eV": 0.0, "states_at_fermi_level_per_eV_per_atom": 0.43, "unenhanced_sommerfeld_coefficient_mJ_per_K2_per_mol_of_atoms": 1.02, "density_g_per_cm3": 14.41, "volume_Å3_per_atom": 18.95, "magnetic_order": "none", "formation_energy_with_spin_orbit_eV_per_atom": -0.677, "band_gap_with_spin_orbit_eV": 0.0, "states_at_fermi_level_with_spin_orbit_per_eV_per_atom": 0.42, "dimensions_of_bonding": 3, "is_polar": false, "nearest_neighbours_Å": {"Sc–Au": 2.86, "Au–Au": 2.9, "Y–Au": 2.98}, "neighbours": {"Y": "12 Au at 2.98 to 3.11 Å [cuboctahedron]", "Sc": "12 Au at 2.86 to 3.05 Å [cuboctahedron]", "Au1": "1 Sc at 2.86 Å, 8 Au at 2.90 to 3.24 Å and 3 Y (2 at 2.98 and 1 at 3.01 Å) [cuboctahedron]", "Au2": "8 Au at 2.90 to 3.05 Å, 3 Sc (1 at 2.91 and 2 at 2.94 Å) and 1 Y at 3.03 Å [cuboctahedron]", "Au3": "8 Au at 2.90 to 3.06 Å, 2 Sc at 3.05 Å and 2 Y at 3.11 Å [cuboctahedron]"}, "lowest_mixture_of_other_formulas": [{"formula": "YAu3", "space_group": "Pmmn", "share_of_atoms": 0.5, "formation_energy_eV_per_atom": -0.759, "structure_is_from": "the Materials Project"}, {"formula": "ScAu4", "space_group": "I4/m", "share_of_atoms": 0.312, "formation_energy_eV_per_atom": -0.582, "structure_is_from": "the Materials Project"}, {"formula": "ScAu2", "space_group": "I4/mmm", "share_of_atoms": 0.188, "formation_energy_eV_per_atom": -0.874, "structure_is_from": "the Materials Project"}], "energy_above_that_mixture_meV_per_atom": 58}, "notes_on_the_results": {"notes": ["Another structure of this formula, one from OQMD in space group Pmm2, lies 45 meV per atom below the crystal. That structure has a formation energy of −0.712 eV per atom and 18.9 Å³ per atom, and is listed with 8 atoms in its primitive cell. On its own mesh of k-points, that structure's gap is zero in r²SCAN.", "No lower state came from starting with parallel or opposed spins."]}, "run_times": {"relaxation_and_ground_state": ["The learned potential PET-MAD, first guess at the structure, which DFT may not use (8 atoms): 16 s on 4 vCPUs (AMD EPYC).", "r²SCAN single point, 8 runs (8 atoms): from 15 s (64 k-points, spin-polarised) to 39 s (240 k-points, spin-polarised, light settings) on 4 vCPUs (Intel Xeon), summing to 3.2 min.", "r²SCAN single point, 5 runs: from 9 s to 21 s (both of those: 16 atoms, 120 k-points, spin-polarised, light settings) on 16 vCPUs, summing to 62 s.", "r²SCAN relaxation (8 atoms, 288 k-points, 5 steps): 15 s on 16 vCPUs (Intel Xeon).", "r²SCAN single point with band energies (8 atoms, 300 k-points, bands at 418 k-points): 13 s on 16 vCPUs (AMD EPYC).", "r²SCAN single point with density of states (8 atoms, 147 k-points, 1,176-point k-mesh for the density of states): 9 s on 16 vCPUs (Intel Xeon).", "r²SCAN+SOC single point with density of states (8 atoms, 147 k-points, 1,176-point k-mesh for the density of states): 27 s on 16 vCPUs (AMD EPYC).", "Together these used 48 vCPU-minutes."]}}